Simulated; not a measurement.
{"formula": "Ca2BiInO6", "space_group": "R-3", "property": "Bader charges", "method": {"name": "r²SCAN, with Bader's analysis of the density", "program": "our DFT code", "known_error": "In our tests on over 100 crystals, our DFT code's and VASP's mean charges of an element differed by 0.01 e in the median, and by about 0.3 e at most, in perchlorates, where our DFT code's match a calculation with all the electrons."}, "notes": ["A Bader charge is not an oxidation state: in a salt it's usually smaller, and in an alloy it also counts how the atoms share the space.", "Our own script averages the atoms' charges, and gives any maximum of the density on a bond between two like atoms of a non-metal or metalloid to those atoms.", "The values leave out spin–orbit coupling.", "The remaining notes are on the crystal's structure and ground state.", "The gap of an oxide of Zn, Cd, In or tetravalent Sn in r²SCAN is often half the real one."], "values": {"mean_charges_e": {"Ca": 1.61, "Bi": 2.61, "In": 1.99, "O": -1.3}, "mean_basin_volumes_Å3": {"Ca": 12.4, "Bi": 12.3, "In": 11.7, "O": 14.6}}, "structure": {"cell": {"a": 5.766, "c": 14.188}, "sites": [["Ca", "6c", 0, 0, 0.2281], ["Bi", "3a", 0, 0, 0], ["In", "3b", 0, 0, 0.5], ["O", "18f", 0.0183, 0.4055, 0.7549]], "relaxed_in": "r²SCAN", "starting_structure": "a calculated one, made by putting other elements into a structure from the Materials Project or the Crystallography Open Database and relaxing it with the learned potential PET-OMat"}, "ground_state": {"method": "r²SCAN", "program": "our DFT code", "energy_above_hull_meV_per_atom": 43, "magnetic_order": "none"}, "notes_on_the_results": {"notes": ["The remaining notes are on the crystal's structure and ground state.", "The crystal lies 43 meV per atom above another structure of this formula, one from Alexandria in space group P2_1/c."]}, "run_times": {"this_property": ["Our DFT code, r²SCAN single point with Bader charges (10 atoms, 7×7×7 k-mesh): 14 s on 4 vCPUs (AMD EPYC)."]}}